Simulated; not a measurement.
{"material": "P6₃/mmc Ti₂AlC(0001) on Fm-3m LaBi(100)", "family": "joints between two conductors", "design": {"substrate": "LaBi", "film": "Ti2AlC", "fit": 1}, "method": "One abrupt interface between two stoichiometric slabs in vacuum, at 0 K, with the film strained to the substrate. Indices are on the axes of each space group's standard setting. Each crystal was relaxed beforehand in r²SCAN+rVV10 in VASP. The learned potential PET-MAD ranked its faces and endings, and with D3 chose the arrangement, and but for magnetic metals and some other magnets set the film's thinning and inner displacements and each slab's far face, which DFT holds as they are. r²SCAN+rVV10 in our DFT code (PAW, 480 eV, dipole correction) relaxed up to 6 Å on each side of the interface, and the same atoms of each slab alone, for up to three pairs of endings. The values are those of the pair with the highest work of separation less the cost of its two cuts, which is the potential's less what the bare slabs gain in DFT.", "check_against_measurements": {"summary": "The works were compared with published values for 30 pairs. The 6 pairs of solid elements, whose values rest on estimated surface energies, were 0.27 J/m² off (root mean square), but the 24 of a metal on a carbide, nitride or boride, mostly measured as liquid drops and then raised by 28% (the median by which the solid metals' calculated surface energies exceed their liquids' measured surface tensions), were 1.3 J/m² too high on average, and their differences hardly beat predicting none (1.15 against 1.26 J/m²). The work functions of 41 faces, nearly all of elements, were 0.31 eV off, and 0.11 eV too low on average. Works between other compounds, and the distance, are unchecked. About a fifth of the library was added after this comparison: most of its magnets, ordered alloys and semimetals, every crystal of over 24 atoms, and those with Pr, Nd or a noble gas.", "properties": {"work of separation": {"bar": "missed, with an error in a change of 1.18 J/m², against a bar of 0.45 and 1.44 for predicting no change", "least_change_taken_as_resolved": "1.45 J/m²"}, "contact potential": {"bar": "missed, with an error in a change of 0.41 eV, against a bar of 0.30 and 0.82 for predicting no change", "least_change_taken_as_resolved": "0.45 eV"}}}, "warnings": ["Nothing tests how far the two crystals would react in time, or whether this interface could be grown. Other faces, endings or oxygen contents can give very different values."], "caution": "Some of these results are doubtful; see the notes after them.", "substrate": {"formula": "LaBi", "space_group": "Fm-3m", "lattice_lengths_A": [6.63, 6.63, 6.63], "face": "(100)", "cells_in_the_ending": 1, "outer_planes_before_relaxing": "LaBi, LaBi at 3.3 Å", "on_the_relaxed_bare_face": "each element's outermost atom lies at a depth of 0.0 Å for Bi and 0.2 Å for La", "bare_work_function_eV": 3.84}, "film": {"formula": "Ti2AlC", "space_group": "P6_3/mmc", "lattice_lengths_A": [3.052, 3.052, 13.682], "face": "(0001)", "cells_in_the_ending": 1, "outer_planes_before_relaxing": "Ti, C at 1.1 Å, Ti at 2.3 Å", "on_the_relaxed_bare_face": "each element's outermost atom lies at a depth of 0.0 Å for Ti, 1.1 Å for C and 4.6 Å for Al", "note": "The lattice lengths are the unstrained crystal's, and the bare levels the strained film's.", "bare_work_function_eV": 4.78}, "fit": "17 cells of Ti₂AlC(0001) on 6 of LaBi(100), with [7-5-20] along [01-3], in 131.9 Å² and 184 atoms; the film is strained by +1.1% and −4.9% in the plane and +1.2% along its normal", "values": {"work_of_separation_J_per_m2": 2.18, "shortest_distance_across_A": 2.72, "contact_potential_eV": 0.95}, "standard_errors": {"contact_potential_eV": 0.06}, "definitions": {"work_of_separation_J_per_m2": "The energy to part the interface into two relaxed slabs, with the film still strained.", "shortest_distance_across_A": "The shortest distance between an atom of the substrate and one of the film.", "contact_potential_eV": "The film's work function less the substrate's, on the bare faces that join.", "standard_errors": "Rough allowances for tied endings, a field in a slab, charge in r²SCAN's bands or a semimetal's gap on the k-mesh. They aren't statistical, and leave out the method's own error."}, "search": ["the learned potential PET-MAD, with D3's dispersion, relaxed 32 placings of 2 pairs of endings, and has a work of separation of 2.53 J/m² for this one", "LaBi ends, before relaxing and in one cell of its face, in LaBi, LaBi at 3.3 Å", "Ti₂AlC ends, before relaxing and in one cell of its face, in Ti, C at 1.1 Å, Ti at 2.3 Å"], "other_endings": ["in the same DFT with Ti₂AlC ending in Al, Ti at 2.3 Å, which ranks 1.19 J/m² behind: contact potential +0.41 eV and work of separation 1.00 J/m², with a bare work function of 4.25 eV for Ti₂AlC and Al–Bi nearest across (its joined cell's furthest atom, of Al, moved 0.24 Å)"], "bonding": "shortest distance across 2.72 Å (Ti–La, the film's atom first); contacts within 1.17 times their covalent radii and 0.7 Å of both atoms' shortest: Ti–La 9.1 per nm² at 2.72–3.68 Å, Ti–Bi 13.6 per nm² at 2.80–3.48 Å", "structure": {"cell_A": [[4.688, 9.376, 0.0], [-9.376, 9.376, 0.0], [0.0, 0.0, 38.4]], "symbols": "La Bi La Bi La Bi La Bi La Bi La Bi La Bi La Bi La Bi La Bi La Bi La Bi La Bi La Bi La Bi La Bi La Bi La Bi La Bi La Bi La Bi La Bi La Bi La Bi Al Ti C Ti Al Ti C Ti Al Ti C Ti Al Ti C Ti Al Ti C Ti Al Ti C Ti Al Ti C Ti Al Ti C Ti Al Ti C Ti Al Ti C Ti Al Ti C Ti Al Ti C Ti Al Ti C Ti Al Ti C Ti Al Ti C Ti Al Ti C Ti Al Ti C Ti Al Ti C Ti Al Ti C Ti Al Ti C Ti Al Ti C Ti Al Ti C Ti Al Ti C Ti Al Ti C Ti Al Ti C Ti Al Ti C Ti Al Ti C Ti Al Ti C Ti Al Ti C Ti Al Ti C Ti Al Ti C Ti Al Ti C Ti Al Ti C Ti Al Ti C Ti", "substrate_atoms": 48, "positions_from_the_learned_potential_A": [[-2.35, 7.05, 7.28], [-0.0, 4.7, 7.15], [-4.69, 4.7, 10.44], [-2.35, 7.04, 10.49], [-2.39, 7.05, 13.73], [0.02, 14.04, 13.71], [0.16, 13.79, 16.82], [-2.51, 7.03, 17.28], [-2.35, 11.74, 7.28], [-0.0, 9.39, 7.15], [-4.69, 9.39, 10.44], [-2.35, 11.73, 10.49], [-2.36, 11.74, 13.75], [-4.7, 9.41, 13.75], [-4.77, 9.57, 16.9], [-2.32, 11.71, 17.34], [-7.04, 7.05, 7.28], [-4.69, 4.7, 7.15], [-4.69, 14.08, 10.44], [-7.04, 7.04, 10.49], [-6.99, 7.01, 13.8], [-4.68, 14.09, 13.96], [-4.73, 14.07, 17.24], [-6.62, 6.92, 17.3], [-7.04, 11.74, 7.28], [-4.69, 9.39, 7.15], [-0.0, 0.01, 10.44], [-7.04, 11.73, 10.49], [-7.06, 11.77, 13.76], [-4.66, 18.71, 13.92], [-9.14, 9.26, 17.17], [-7.28, 11.99, 17.07], [2.34, 7.05, 7.28], [-4.69, 14.08, 7.15], [-0.0, 4.7, 10.44], [2.34, 7.04, 10.49], [2.34, 7.04, 13.78], [-0.04, 4.71, 13.66], [-0.22, 4.8, 16.77], [2.14, 7.06, 17.33], [-2.35, 2.36, 7.28], [-0.0, 0.02, 7.15], [-0.0, 9.39, 10.44], [-2.35, 2.35, 10.49], [2.38, 11.66, 13.73], [-0.02, 9.37, 13.71], [-0.09, 9.39, 16.82], [2.46, 11.54, 17.26], [-0.76, 1.12, 31.25], [2.27, 9.98, 29.0], [3.65, 8.89, 27.82], [-0.77, 1.18, 26.66], [2.26, 10.02, 24.39], [-0.77, 1.19, 22.12], [3.63, 8.88, 21.0], [2.28, 9.94, 19.77], [-1.86, 3.88, 31.25], [1.16, 12.74, 29.0], [-2.14, 2.27, 27.82], [-1.87, 3.93, 26.66], [1.16, 12.78, 24.39], [-1.86, 3.93, 22.08], [-2.13, 2.25, 20.92], [1.18, 12.73, 19.78], [0.07, 6.09, 31.25], [-1.59, 5.57, 29.0], [-0.21, 4.47, 27.82], [0.06, 6.14, 26.66], [-1.6, 5.61, 24.39], [0.05, 6.12, 22.09], [-0.2, 4.46, 20.89], [-1.61, 5.56, 19.78], [2.0, 8.29, 31.25], [0.34, 7.77, 29.0], [1.72, 6.68, 27.82], [1.99, 8.35, 26.66], [0.33, 7.81, 24.39], [1.97, 8.34, 22.12], [1.72, 6.67, 20.94], [0.34, 7.75, 19.77], [-2.97, 6.64, 31.25], [-4.63, 6.12, 29.0], [-3.25, 5.02, 27.82], [-2.97, 6.69, 26.66], [-4.63, 6.16, 24.39], [-2.98, 6.69, 22.1], [-3.26, 5.04, 20.9], [-4.63, 6.15, 19.73], [-1.04, 8.84, 31.25], [-2.7, 8.32, 29.0], [-1.32, 7.23, 27.82], [-1.04, 8.9, 26.66], [-2.7, 8.36, 24.39], [-1.03, 8.9, 22.1], [-1.33, 7.23, 20.92], [-2.7, 8.37, 19.8], [0.9, 11.05, 31.25], [-0.77, 10.53, 29.0], [0.61, 9.44, 27.82], [0.89, 11.1, 26.66], [-0.77, 10.57, 24.39], [0.89, 11.1, 22.09], [0.61, 9.43, 20.91], [-0.78, 10.55, 19.8], [-6.0, 7.19, 31.25], [-2.97, 16.05, 29.0], [-1.59, 14.95, 27.82], [-6.01, 7.24, 26.66], [-2.98, 16.09, 24.39], [-5.99, 7.24, 22.13], [-1.59, 14.97, 20.94], [-3.05, 16.05, 19.87], [-4.07, 9.4, 31.25], [-5.73, 8.88, 29.0], [-4.35, 7.78, 27.82], [-4.08, 9.45, 26.66], [-5.73, 8.92, 24.39], [-4.07, 9.44, 22.12], [-4.35, 7.79, 20.92], [-5.77, 8.87, 19.83], [-2.14, 11.6, 31.25], [-3.8, 11.08, 29.0], [-2.42, 9.99, 27.82], [-2.15, 11.66, 26.66], [-3.8, 11.12, 24.39], [-2.13, 11.66, 22.13], [-2.42, 10.01, 20.96], [-3.81, 11.09, 19.82], [-0.21, 13.81, 31.25], [-1.87, 13.29, 29.0], [-0.49, 12.19, 27.82], [-0.21, 13.86, 26.66], [-1.87, 13.33, 24.39], [-0.2, 13.88, 22.09], [-0.5, 12.21, 20.92], [-1.88, 13.32, 19.79], [-7.1, 9.95, 31.25], [-8.76, 9.43, 29.0], [-7.38, 8.33, 27.82], [-7.11, 10.0, 26.66], [-8.77, 9.47, 24.39], [-7.11, 10.01, 22.15], [-7.39, 8.33, 21.0], [-8.79, 9.4, 19.93], [-5.17, 12.15, 31.25], [-6.83, 11.63, 29.0], [-5.45, 10.54, 27.82], [-5.18, 12.21, 26.66], [-6.84, 11.67, 24.39], [-5.18, 12.2, 22.14], [-5.45, 10.53, 20.97], [-6.79, 11.59, 19.8], [-3.24, 14.36, 31.25], [-4.9, 13.84, 29.0], [-3.52, 12.75, 27.82], [-3.25, 14.41, 26.66], [-4.91, 13.88, 24.39], [-3.23, 14.41, 22.16], [-3.5, 12.74, 20.98], [-4.89, 13.85, 19.95], [1.17, 3.33, 31.25], [-0.49, 2.81, 29.0], [-8.49, 11.09, 27.82], [1.16, 3.38, 26.66], [-0.49, 2.85, 24.39], [1.15, 3.39, 22.1], [-8.48, 11.1, 20.94], [-0.47, 2.78, 19.74], [-6.28, 14.91, 31.25], [1.44, 5.01, 29.0], [-6.56, 13.3, 27.82], [-6.28, 14.96, 26.66], [1.44, 5.06, 24.39], [-6.31, 14.95, 22.15], [-6.57, 13.28, 20.95], [1.49, 5.01, 19.74], [-4.34, 17.12, 31.25], [3.37, 7.22, 29.0], [-4.63, 15.5, 27.82], [-4.35, 17.17, 26.66], [3.37, 7.26, 24.39], [-4.36, 17.18, 22.19], [-4.63, 15.5, 21.06], [3.42, 7.2, 19.87]], "relaxed_positions_A": [[-2.35, 7.05, 7.28], [-0.0, 4.7, 7.15], [-4.69, 4.7, 10.44], [-2.35, 7.04, 10.49], [-2.44, 7.08, 13.77], [-0.02, 14.05, 13.65], [0.04, 13.82, 16.8], [-2.65, 7.08, 17.29], [-2.35, 11.74, 7.28], [-0.0, 9.39, 7.15], [-4.69, 9.39, 10.44], [-2.35, 11.73, 10.49], [-2.4, 11.76, 13.79], [-4.73, 9.45, 13.74], [-4.95, 9.66, 16.98], [-2.38, 11.73, 17.37], [-7.04, 7.05, 7.28], [-4.69, 4.7, 7.15], [-4.69, 14.08, 10.44], [-7.04, 7.04, 10.49], [-7.04, 7.04, 13.84], [-4.72, 14.11, 13.88], [-4.72, 14.13, 17.25], [-6.75, 6.98, 17.24], [-7.04, 11.74, 7.28], [-4.69, 9.39, 7.15], [-0.0, 0.01, 10.44], [-7.04, 11.73, 10.49], [-7.09, 11.79, 13.82], [-4.71, 18.74, 13.77], [-9.25, 9.27, 17.02], [-7.46, 12.12, 17.24], [2.34, 7.05, 7.28], [-4.69, 14.08, 7.15], [-0.0, 4.7, 10.44], [2.34, 7.04, 10.49], [2.32, 7.04, 13.81], [-0.06, 4.74, 13.64], [-0.36, 4.88, 16.77], [2.13, 7.11, 17.39], [-2.35, 2.36, 7.28], [-0.0, 0.02, 7.15], [-0.0, 9.39, 10.44], [-2.35, 2.35, 10.49], [2.32, 11.69, 13.78], [-0.05, 9.37, 13.68], [-0.16, 9.4, 16.85], [2.41, 11.57, 17.26], [-0.68, 1.12, 31.31], [2.35, 9.97, 29.06], [3.73, 8.88, 27.88], [-0.69, 1.17, 26.72], [2.34, 10.02, 24.45], [-0.7, 1.15, 22.15], [3.73, 8.84, 21.02], [2.38, 9.9, 19.79], [-1.78, 3.88, 31.31], [1.25, 12.73, 29.06], [-2.06, 2.26, 27.88], [-1.79, 3.93, 26.72], [1.24, 12.77, 24.45], [-1.78, 3.89, 22.11], [-2.06, 2.22, 20.93], [1.24, 12.7, 19.81], [0.15, 6.08, 31.31], [-1.51, 5.56, 29.06], [-0.13, 4.47, 27.88], [0.14, 6.14, 26.72], [-1.52, 5.6, 24.45], [0.13, 6.09, 22.12], [-0.13, 4.43, 20.92], [-1.53, 5.55, 19.81], [2.08, 8.29, 31.31], [0.42, 7.77, 29.06], [1.8, 6.68, 27.88], [2.07, 8.34, 26.72], [0.41, 7.81, 24.45], [2.06, 8.3, 22.14], [1.8, 6.63, 20.96], [0.39, 7.73, 19.82], [-2.89, 6.63, 31.31], [-4.55, 6.11, 29.06], [-3.17, 5.02, 27.88], [-2.89, 6.69, 26.72], [-4.55, 6.15, 24.45], [-2.89, 6.65, 22.14], [-3.17, 5.0, 20.94], [-4.55, 6.1, 19.8], [-0.95, 8.84, 31.31], [-2.62, 8.32, 29.06], [-1.24, 7.23, 27.88], [-0.96, 8.89, 26.72], [-2.62, 8.36, 24.45], [-0.95, 8.86, 22.16], [-1.25, 7.2, 20.96], [-2.64, 8.35, 19.85], [0.98, 11.05, 31.31], [-0.69, 10.53, 29.06], [0.69, 9.43, 27.88], [0.97, 11.1, 26.72], [-0.69, 10.57, 24.45], [0.98, 11.06, 22.13], [0.7, 9.4, 20.96], [-0.71, 10.5, 19.86], [-5.92, 7.19, 31.31], [-2.89, 16.04, 29.06], [-1.51, 14.95, 27.88], [-5.93, 7.24, 26.72], [-2.9, 16.08, 24.45], [-5.92, 7.2, 22.18], [-1.51, 14.93, 20.98], [-2.96, 15.99, 19.88], [-3.99, 9.39, 31.31], [-5.65, 8.87, 29.06], [-4.27, 7.78, 27.88], [-4.0, 9.45, 26.72], [-5.65, 8.91, 24.45], [-3.99, 9.41, 22.21], [-4.27, 7.76, 20.99], [-5.67, 8.86, 19.91], [-2.06, 11.6, 31.31], [-3.72, 11.08, 29.06], [-2.34, 9.98, 27.88], [-2.06, 11.65, 26.72], [-3.72, 11.12, 24.45], [-2.05, 11.63, 22.17], [-2.34, 9.97, 21.01], [-3.76, 11.04, 19.89], [-0.13, 13.8, 31.31], [-1.79, 13.28, 29.06], [-0.41, 12.19, 27.88], [-0.13, 13.86, 26.72], [-1.79, 13.32, 24.45], [-0.12, 13.84, 22.15], [-0.41, 12.17, 20.97], [-1.8, 13.27, 19.84], [-7.02, 9.94, 31.31], [-8.68, 9.42, 29.06], [-7.3, 8.33, 27.88], [-7.03, 10.0, 26.72], [-8.69, 9.46, 24.45], [-7.04, 9.97, 22.21], [-7.32, 8.29, 21.04], [-8.67, 9.37, 19.91], [-5.09, 12.15, 31.31], [-6.75, 11.63, 29.06], [-5.37, 10.54, 27.88], [-5.1, 12.2, 26.72], [-6.76, 11.67, 24.45], [-5.1, 12.17, 22.21], [-5.37, 10.49, 21.08], [-6.69, 11.54, 19.86], [-3.16, 14.36, 31.31], [-4.82, 13.84, 29.06], [-3.44, 12.74, 27.88], [-3.17, 14.41, 26.72], [-4.83, 13.88, 24.45], [-3.15, 14.38, 22.21], [-3.43, 12.71, 21.03], [-4.8, 13.81, 19.95], [1.25, 3.33, 31.31], [-0.41, 2.8, 29.06], [-8.41, 11.09, 27.88], [1.24, 3.38, 26.72], [-0.41, 2.85, 24.45], [1.22, 3.36, 22.13], [-8.4, 11.05, 20.98], [-0.39, 2.73, 19.75], [-6.19, 14.91, 31.31], [1.52, 5.01, 29.06], [-6.48, 13.29, 27.88], [-6.2, 14.96, 26.72], [1.52, 5.05, 24.45], [-6.23, 14.92, 22.19], [-6.49, 13.25, 20.98], [1.54, 4.98, 19.76], [-4.26, 17.11, 31.31], [3.45, 7.22, 29.06], [-4.55, 15.5, 27.88], [-4.27, 17.17, 26.72], [3.45, 7.26, 24.45], [-4.28, 17.14, 22.22], [-4.55, 15.46, 21.1], [3.53, 7.15, 19.88]], "largest_force_eV_per_A": 0.028}, "notes_on_the_results": {"warnings": ["LaBi has few states at its Fermi level, which its faces, strain or doping can therefore move, and it's calculated without spin–orbit coupling. On this k-mesh its slab shows a gap of 0.12 eV, within which that level is unsure, and the standard errors allow half of it."]}, "run_times": ["structure search with the learned potential PET-MAD and D3 (184 atoms): 191 s on 16 vCPUs (AMD EPYC).", "r²SCAN+rVV10 relaxation of a slab in our DFT code, 5 runs (48 to 184 atoms): 89 to 1,722 s each on 16 vCPUs (Intel Xeon).", "r²SCAN+rVV10 single point of a slab in our DFT code, 2 runs (184 atoms): 460 to 1,131 s each on 60 vCPUs (AMD EPYC).", "r²SCAN+rVV10 single point of a slab in our DFT code, 3 runs (48 to 136 atoms): 92 to 503 s each on 16 vCPUs (Intel Xeon)."]}